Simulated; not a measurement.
{"formula": "MnAuZn3", "space_group": "Cmcm", "property": "Bader charges", "method": {"name": "r²SCAN, with Bader's analysis of the density", "program": "our DFT code", "known_error": "In our tests on over 100 crystals, our DFT code's and VASP's mean charges of an element differed by 0.01 e in the median, and by about 0.3 e at most, in perchlorates, where our DFT code's match a calculation with all the electrons."}, "notes": ["Sites are numbered by element in the order of the structure's list, and are given only where an element's atoms differ by 0.05 e or more.", "A Bader charge is not an oxidation state: in a salt it's usually smaller, and in an alloy it also counts how the atoms share the space.", "Our own script averages the atoms' charges, and gives any maximum of the density on a bond between two like atoms of a non-metal or metalloid to those atoms.", "Electrons between the atoms, as in an electride, count as an atom's unless the density has a maximum there.", "The values leave out spin–orbit coupling.", "The remaining notes are on the crystal's structure and ground state.", "r²SCAN can give a metal moments that are too large, or that the real one lacks, and can choose the wrong order."], "caution": "The crystal's structure or ground state is in some doubt; see the notes after the results.", "structure": {"cell": {"a": 3.922, "b": 19.417, "c": 3.903}, "sites": [["Mn", "4c", 0, 0.1466, 0.25], ["Au", "4c", 0, 0.3479, 0.25], ["Zn", "4c", 0, 0.5495, 0.25], ["Zn", "4c", 0, 0.7498, 0.25], ["Zn", "4c", 0, 0.9544, 0.25]], "relaxed_in": "r²SCAN", "starting_structure": "a calculated one from the Alexandria database"}, "values": {"mean_charges_e": {"Mn": 0.74, "Au": -1.08, "Zn": 0.11}, "charges_of_unlike_sites_e": {"Zn1": 0.05, "Zn2": 0.22, "Zn3": 0.07}, "mean_basin_volumes_Å3": {"Mn": 12.0, "Au": 21.4, "Zn": 13.6}}, "ground_state": {"method": "r²SCAN", "program": "our DFT code", "energy_above_hull_meV_per_atom": 40, "magnetic_order": "antiferromagnetic"}, "notes_on_the_results": {"notes": ["The remaining notes are on the crystal's structure and ground state.", "In its magnetic order, a distortion strains the crystal by up to 0.5%, which is averaged out in the structure that is given."]}, "run_times": {"this_property": ["Our DFT code, r²SCAN single point with Bader charges (20 atoms, 288 k-points, spin-polarised): 1.9 min on 16 vCPUs (Intel Xeon)."]}}